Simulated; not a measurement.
{"formula": "Tb4HfAl15", "space_group": "R-3m", "property": "Bader charges", "method": {"name": "r²SCAN, with Bader's analysis of the density", "program": "our DFT code", "known_error": "In our tests on ten compounds of lanthanides with 4f in the core, our DFT code's charge on the lanthanide was 0.03 to 0.08 e higher than VASP's, and no other element's differed by more."}, "notes": ["Sites are numbered by element in the order of the structure's list, and are given only where an element's atoms differ by 0.05 e or more.", "A Bader charge is not an oxidation state: in a salt it's usually smaller, and in an alloy it also counts how the atoms share the space.", "Our own script averages the atoms' charges, and gives any maximum of the density on a bond between two like atoms of a non-metal or metalloid to those atoms.", "Electrons between the atoms, as in an electride, count as an atom's unless the density has a maximum there.", "The values leave out spin–orbit coupling.", "The remaining notes are on the crystal's structure and ground state.", "Tb is calculated as trivalent, with its 4f electrons held in the core, so their moment and levels are left out. Its PAW file is pslibrary's, regenerated with an added f projector that was set by agreement with VASP.", "The ground state's values with spin–orbit coupling are our DFT code's without it, plus the changes that VASP finds in r²SCAN, since our DFT code can't add it with our PAW files that hold 4f electrons in the core."], "values": {"mean_charges_e": {"Tb": 1.05, "Hf": 0.94, "Al": -0.34}, "charges_of_unlike_sites_e": {"Al1": -0.24, "Al2": -0.41, "Al3": -0.33}, "mean_basin_volumes_Å3": {"Tb": 17.4, "Hf": 17.9, "Al": 19.0}}, "structure": {"cell": {"a": 6.01, "c": 35.789}, "sites": [["Tb", "6c", 0, 0, 0.131], ["Tb", "6c", 0, 0, 0.3997], ["Hf", "3a", 0, 0, 0], ["Al", "9e", 0.5, 0, 0], ["Al", "18h", 0.1523, 0.8477, 0.7309], ["Al", "18h", 0.1648, 0.8352, 0.2]], "relaxed_in": "r²SCAN", "starting_structure": "a calculated one from the Materials Project"}, "ground_state": {"method": "r²SCAN", "program": "our DFT code", "energy_above_hull_meV_per_atom": 38, "magnetic_order_without_4f_moments": "none"}, "run_times": {"this_property": ["Our DFT code, r²SCAN single point with Bader charges (20 atoms, 256 k-points): 16 s on 16 vCPUs (AMD EPYC)."]}}